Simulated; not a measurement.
{"conductor": "Ir (fcc)", "boundary": "Σ3 (111)[1-10] symmetric tilt boundary (the coherent twin)", "disorientation_deg": 60.0, "guest": "Sn", "series": ["The resistance that guests add to the Σ3 (111)[1-10] symmetric tilt boundary of Ir (fcc)", "The resistance that Sn adds to conductors' grain boundaries"], "method": "Landauer transmission at zero bias between two semi-infinite perfect crystals, from plane-wave PAW DFT in our DFT code, in r²SCAN, PBEsol, LAK (the meta-GGA of Lebeda, Aschebrock and Kümmel) and PBEsol+SOC (with spin–orbit coupling), all on one structure. The junction's potential comes from a slab of 69 atoms, with about 15 Å or more of each crystal, k-points that span 38 Å or more, a Gaussian smearing of 0.1 eV and no search for lower electronic states. Each crystal's potential comes from a bulk run of its own. The plane waves fade out smoothly around 570 eV in r²SCAN, 330 eV in PBEsol, 570 eV in LAK and 330 eV in PBEsol+SOC. The conductance per area, G, is averaged over the electrons' energies at 300 K, with the atoms at rest, and is summed over 1,150 inequivalent k-points in r²SCAN, which the program refined. With G₁ and G₂ the perfect crystals' ballistic conductances, the specific resistance is 1/G − (1/G₁ + 1/G₂)/2, a formula that takes the arriving electrons' directions to be randomised. 1 fΩ m² is 10⁻¹⁵ Ω m². Those sizes and methods are of the cell with 5.21 guests per nm². The clean boundary has the same cutoffs, in its own repeat.", "structure_found_by": "The clean boundary is flat, ordered and at 0 K. 3,887 trials on interatomic potentials, ranked by the learned potential PET-MAD, proposed its forms. r²SCAN relaxed the best in a periodic bicrystal, whose boundaries are about 13 Å apart, and this is the lowest that ended soundly, or the simplest that ties with it. It was then set between two perfect crystals at r²SCAN's lattice, which were held at the offset of that bicrystal's grains, and r²SCAN relaxed the 20 Å between them again, in a slab with about 7 Å or more of each. At 1.3 guests per nm², a learned potential proposed the guest's sites, r²SCAN relaxed 2 of them, and the lowest sound one was taken. Each denser cell starts from that site in a smaller repeat, with no new search, so it needn't be the lowest form at its coverage, and whether it would form wasn't calculated. Every cell was relaxed as a bicrystal with guests at one of its two boundaries, whose grains could part and slide, and then between perfect crystals as the clean one was. The guests are an ordered array, and not a random one. The dilute guest had no moment over 0.1 μB, so no cell has spin.", "tests": "On 15 ordered grain boundaries in 11 conductors, 25 Å of each crystal in the slab changed the resistance by at most 0.5%. Relaxing a region about 10 Å thicker around each of those boundaries changed its resistance by at most 2%. As a second code, SIESTA with TBtrans repeated 200 of our smaller ordered boundaries in PBEsol, on the same structures and by the same formula. Of those, 95 had a guest, and 183 were drawn at random. It gave no result on 2 more. Our DFT code's whole resistance differed from SIESTA's by a median 1.3%, and by at most 20%. In seven null tests, in which the guest was the host's own atom in a shaken supercell, the resistance came within 1.5% of the clean boundary's, and our margin for a real change is twice that. Without the refined run, what the guests add in the main method moved by a median 0.2% of the clean boundary's resistance, and by at most 3%, in 51 cells of 19 cases. A null test at copper's coherent twin was then 3.6% off, so without that run the margin is 7% at a boundary that reflects under a tenth.", "lab_check": "We found no usable measurement of what a known amount of an impurity adds to a boundary's resistance. On elemental metals' clean boundaries this method missed its lab check, as in earlier studies, since real polycrystals resisted up to several times as much.", "the_dilute_site": {"about": "In r²SCAN, PBEsol and RPBE, on r²SCAN's structures, scaled to each method's lattice, at a fixed length and at 0 K. A negative energy favours the boundary over the guest's lowest site in the bulk. In 20 tests, twice the area moved such an energy by about 0.04 eV on average (3 to 6% of the mean size), and by 0.2 eV at most. The lab check above isn't of these energies.", "sort": "in place of Ir", "distance_from_the_boundary's_plane_A": 0.0, "segregation_energy_eV": {"r²SCAN": -0.1, "PBEsol": -0.12, "RPBE": -0.1}}, "by_coverage": [{"guests_per_nm2": 1.3, "guests'_spacing_along_their_rows_and_between_those_A": [9.4, 8.2], "doubts": ["Some of these results are doubtful; see the notes after them."], "results": {"r²SCAN": {"specific_resistance_fOhm_m2": 0.199, "conductance_per_fOhm_m2": 1.375, "perfect_crystal's_ballistic_conductance_per_fOhm_m2": 1.89, "percent_of_channels_reflected": 27.4, "program's_estimate_of_the_k_sum's_error_in_the_conductance_percent": 0.7}, "PBEsol": {"specific_resistance_fOhm_m2": 0.196, "conductance_per_fOhm_m2": 1.393, "perfect_crystal's_ballistic_conductance_per_fOhm_m2": 1.92, "percent_of_channels_reflected": 27.3, "program's_estimate_of_the_k_sum's_error_in_the_conductance_percent": 0.7}, "LAK": {"specific_resistance_fOhm_m2": 0.205, "conductance_per_fOhm_m2": 1.347, "perfect_crystal's_ballistic_conductance_per_fOhm_m2": 1.86, "percent_of_channels_reflected": 27.6, "program's_estimate_of_the_k_sum's_error_in_the_conductance_percent": 0.8}, "PBEsol+SOC": {"specific_resistance_fOhm_m2": 0.235, "conductance_per_fOhm_m2": 1.272, "perfect_crystal's_ballistic_conductance_per_fOhm_m2": 1.81, "percent_of_channels_reflected": 29.9, "program's_estimate_of_the_k_sum's_error_in_the_conductance_percent": 0.8}}, "clean_boundary's_specific_resistance_fOhm_m2": {"r²SCAN": 0.0979, "PBEsol": 0.0965, "LAK": 0.0996, "PBEsol+SOC": 0.138}, "added_resistance_fOhm_m2": {"r²SCAN": 0.101, "PBEsol": 0.0993, "LAK": 0.105, "PBEsol+SOC": 0.097}, "added_as_percent_of_the_clean": {"r²SCAN": 103, "PBEsol": 103, "LAK": 105, "PBEsol+SOC": 71}, "agreement": "All 4 methods with a value have it raise the resistance, by 71% to 105%.", "in_r²SCAN": {"guest's_neighbours_within_1.25_times_its_shortest_bonds_A": {"Ir": [2.76, 2.76, 2.76, 2.76, 2.76, 2.76, 2.77, 2.77, 2.77, 2.77, 2.77, 2.77]}, "widening_over_the_clean_boundary_A": 0.03, "grains'_slide_from_the_start_A": 0.0, "largest_change_in_a_distance_under_3.5_A_from_the_start_A": 0.01, "guest's_Bader_charge_e": 1.18}, "notes_on_the_results": {"doubts": ["In r²SCAN and PBEsol and LAK and PBEsol+SOC this cell or the clean one lacks the second, refined self-consistent run, so their difference is less sure."]}}, {"guests_per_nm2": 3.12, "guests'_spacing_along_their_rows_and_between_those_A": [4.7, 6.8], "doubts": ["Some of these results are doubtful; see the notes after them."], "results": {"r²SCAN": {"specific_resistance_fOhm_m2": 0.358, "conductance_per_fOhm_m2": 1.127, "perfect_crystal's_ballistic_conductance_per_fOhm_m2": 1.89, "percent_of_channels_reflected": 40.3, "program's_estimate_of_the_k_sum's_error_in_the_conductance_percent": 0.8}, "PBEsol": {"specific_resistance_fOhm_m2": 0.349, "conductance_per_fOhm_m2": 1.147, "perfect_crystal's_ballistic_conductance_per_fOhm_m2": 1.91, "percent_of_channels_reflected": 40.0, "program's_estimate_of_the_k_sum's_error_in_the_conductance_percent": 0.8}, "LAK": {"specific_resistance_fOhm_m2": 0.372, "conductance_per_fOhm_m2": 1.098, "perfect_crystal's_ballistic_conductance_per_fOhm_m2": 1.86, "percent_of_channels_reflected": 40.8, "program's_estimate_of_the_k_sum's_error_in_the_conductance_percent": 0.8}, "PBEsol+SOC": {"specific_resistance_fOhm_m2": 0.39, "conductance_per_fOhm_m2": 1.061, "perfect_crystal's_ballistic_conductance_per_fOhm_m2": 1.81, "percent_of_channels_reflected": 41.4, "program's_estimate_of_the_k_sum's_error_in_the_conductance_percent": 1.0}}, "clean_boundary's_specific_resistance_fOhm_m2": {"r²SCAN": 0.0979, "PBEsol": 0.0965, "LAK": 0.0996, "PBEsol+SOC": 0.138}, "added_resistance_fOhm_m2": {"r²SCAN": 0.26, "PBEsol": 0.252, "LAK": 0.272, "PBEsol+SOC": 0.253}, "added_as_percent_of_the_clean": {"r²SCAN": 265, "PBEsol": 261, "LAK": 273, "PBEsol+SOC": 184}, "agreement": "All 4 methods with a value have it raise the resistance, by 184% to 273%.", "in_r²SCAN": {"guest's_neighbours_within_1.25_times_its_shortest_bonds_A": {"Ir": [2.73, 2.73, 2.74, 2.74, 2.78, 2.78, 2.78, 2.78, 2.78, 2.78, 2.79, 2.79]}, "widening_over_the_clean_boundary_A": 0.09, "grains'_slide_from_the_start_A": 0.0, "largest_change_in_a_distance_under_3.5_A_from_the_start_A": 0.07, "guest's_Bader_charge_e": 1.17}, "notes_on_the_results": {"doubts": ["In r²SCAN and PBEsol and LAK and PBEsol+SOC this cell or the clean one lacks the second, refined self-consistent run, so their difference is less sure."]}}, {"guests_per_nm2": 5.21, "guests'_spacing_along_their_rows_and_between_those_A": [4.7, 4.1], "doubts": ["Some of these results are doubtful; see the notes after them."], "results": {"r²SCAN": {"specific_resistance_fOhm_m2": 0.542, "conductance_per_fOhm_m2": 0.9346, "perfect_crystal's_ballistic_conductance_per_fOhm_m2": 1.9, "percent_of_channels_reflected": 50.7, "program's_estimate_of_the_k_sum's_error_in_the_conductance_percent": 0.9}, "PBEsol": {"specific_resistance_fOhm_m2": 0.526, "conductance_per_fOhm_m2": 0.9542, "perfect_crystal's_ballistic_conductance_per_fOhm_m2": 1.92, "percent_of_channels_reflected": 50.2, "program's_estimate_of_the_k_sum's_error_in_the_conductance_percent": 0.9}, "LAK": {"specific_resistance_fOhm_m2": 0.576, "conductance_per_fOhm_m2": 0.8982, "perfect_crystal's_ballistic_conductance_per_fOhm_m2": 1.86, "percent_of_channels_reflected": 51.7, "program's_estimate_of_the_k_sum's_error_in_the_conductance_percent": 0.9}, "PBEsol+SOC": {"specific_resistance_fOhm_m2": 0.582, "conductance_per_fOhm_m2": 0.8839, "perfect_crystal's_ballistic_conductance_per_fOhm_m2": 1.82, "percent_of_channels_reflected": 51.4, "program's_estimate_of_the_k_sum's_error_in_the_conductance_percent": 0.8}}, "clean_boundary's_specific_resistance_fOhm_m2": {"r²SCAN": 0.0979, "PBEsol": 0.0965, "LAK": 0.0996, "PBEsol+SOC": 0.138}, "added_resistance_fOhm_m2": {"r²SCAN": 0.444, "PBEsol": 0.43, "LAK": 0.476, "PBEsol+SOC": 0.444}, "added_as_percent_of_the_clean": {"r²SCAN": 454, "PBEsol": 445, "LAK": 478, "PBEsol+SOC": 323}, "agreement": "All 4 methods with a value have it raise the resistance, by 323% to 478%.", "in_r²SCAN": {"guest's_neighbours_within_1.25_times_its_shortest_bonds_A": {"Ir": [2.72, 2.72, 2.72, 2.72, 2.72, 2.72, 2.79, 2.79, 2.79, 2.79, 2.79, 2.79]}, "widening_over_the_clean_boundary_A": 0.14, "grains'_slide_from_the_start_A": 0.0, "largest_change_in_a_distance_under_3.5_A_from_the_start_A": 0.06, "guest's_Bader_charge_e": 1.17}, "notes_on_the_results": {"doubts": ["In r²SCAN and PBEsol and LAK and PBEsol+SOC this cell or the clean one lacks the second, refined self-consistent run, so their difference is less sure."]}}], "the_boundary": {"about": "In r²SCAN, for the clean boundary in the periodic bicrystal. A bond joins atoms within 3.28 Å. An atom is disturbed if its neighbours lie, as a root mean square, over a tenth of the shortest bond from their places in either grain. So small an energy is sensitive to the k-points. ", "lattice_constants_A": [3.845, 3.845, 3.845], "energy_J_m2": 0.236, "excess_volume_A3_per_A2": 0.0, "repeat's_area_A2": 6.4, "the_boundary's_plane_is": "a mirror", "disturbed_atoms_per_nm2": 15.6, "net_bonds_missing_per_nm2": 0.0, "shortest_distances_A": {"bicrystal": {"Ir–Ir": 2.71}, "bulk": {"Ir–Ir": 2.72}}}, "structure_at_5.21_guests_per_nm2": {"guest's_place_among_the_atoms_between_counted_from_0": 12, "repeat_in_the_plane_A": [[4.0782, -2.3546, 0.0], [4.0782, 2.3546, 0.0]], "lower_crystal": {"fills_the_heights_below_A": 3.332, "vectors_A": [[1.3594, -2.3546, 0.0], [2.7188, 0.0, 0.0], [1.3594, -0.7849, 2.2199]], "atoms_A": [["Ir", 3.399, 1.179, 6.662]]}, "atoms_between_A": [["Ir", 6.114, -0.393, 4.445], ["Ir", 0.68, -0.387, 4.445], ["Ir", 3.402, -0.393, 4.445], ["Ir", 3.398, 1.179, 6.656], ["Ir", 2.039, -1.176, 6.656], ["Ir", 4.758, -1.176, 6.689], ["Ir", 2.034, 0.396, 8.882], ["Ir", 3.401, -1.958, 8.882], ["Ir", 4.757, 0.39, 8.882], ["Ir", 6.133, -0.38, 11.096], ["Ir", 4.756, 1.944, 11.096], ["Ir", 3.379, -0.38, 11.096], ["Sn", 4.756, -1.175, 13.389], ["Ir", 3.396, 1.18, 13.39], ["Ir", 2.037, -1.175, 13.39], ["Ir", 3.38, -0.38, 15.683], ["Ir", 6.133, -0.38, 15.683], ["Ir", 4.756, 1.945, 15.683], ["Ir", 2.034, 0.396, 17.898], ["Ir", 4.757, 0.39, 17.898], ["Ir", 3.401, -1.958, 17.898], ["Ir", 4.758, -1.176, 20.09], ["Ir", 3.398, 1.179, 20.124], ["Ir", 2.039, -1.175, 20.124], ["Ir", 6.114, -0.393, 22.334], ["Ir", 3.402, -0.393, 22.334], ["Ir", 0.68, -0.387, 22.334]], "upper_crystal": {"fills_the_heights_above_A": 23.447, "vectors_A": [[-1.3594, 2.3546, 0.0], [-2.7188, 0.0, 0.0], [-1.3594, 0.7849, 2.2199]], "atoms_A": [["Ir", 3.399, 1.179, 20.117]]}}, "run_times": ["r²SCAN relaxation between two leads, in our DFT code, 2 runs (15 to 45 atoms): 10 to 167 s each on 16 vCPUs (AMD EPYC, Intel Xeon 6975P-C).", "r²SCAN relaxation of a bicrystal and its third vector, in our DFT code (144 atoms): 16 s on one H100.", "r²SCAN relaxation of a bicrystal and its third vector, in our DFT code (144 atoms): 71 s on 32 vCPUs (AMD EPYC 9755).", "r²SCAN relaxation between two leads, in our DFT code, 2 runs (75 to 180 atoms): 14 to 34 s each on one H100.", "r²SCAN transmission in our DFT code, in which at least one calculation stopped for want of memory (276 atoms): 658 s on 32 vCPUs (Intel Xeon).", "r²SCAN transmission in our DFT code (276 atoms): 250 s on one H100.", "PBEsol transmission in our DFT code, 2 runs (115 to 276 atoms): 972 to 2,588 s each on 32 vCPUs (AMD EPYC).", "LAK transmission in our DFT code, in which at least one calculation stopped for want of memory (276 atoms): 487 s on 32 vCPUs (AMD EPYC).", "LAK transmission in our DFT code (276 atoms): 246 s on one H100.", "PBEsol+SOC transmission in our DFT code, 3 runs (23 to 276 atoms): 32 to 956 s each on one H100.", "r²SCAN transmission in our DFT code, 2 runs (23 to 69 atoms): 168 to 1,965 s each on 16 vCPUs (Intel Xeon 6975P-C).", "PBEsol transmission in our DFT code, 2 runs (23 to 69 atoms): 119 to 1,416 s each on 16 vCPUs (AMD EPYC 9755, Intel Xeon).", "LAK transmission in our DFT code, 2 runs (23 to 69 atoms): 182 to 2,221 s each on 16 vCPUs (Intel Xeon, Intel Xeon 6975P-C).", "r²SCAN relaxation of a bicrystal and its third vector, in our DFT code, 4 runs (36 to 60 atoms): 13 to 154 s each on 16 vCPUs (AMD EPYC 9755, Intel Xeon 6975P-C).", "r²SCAN transmission in our DFT code (115 atoms): 1,008 s on 32 vCPUs (AMD EPYC).", "LAK transmission in our DFT code (115 atoms): 1,041 s on 32 vCPUs (AMD EPYC).", "PBEsol+SOC transmission in our DFT code (69 atoms): 2,369 s on 32 vCPUs (AMD EPYC)."]}